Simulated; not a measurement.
{"material": "amorphous Ta₄₅Si₃₀Hf₂₅ oxide", "family": "optical oxide films and glasses", "design": {"base": "Ta", "second": "Hf", "second_percent": 25, "third": "Si", "third_percent": 30, "fourth": null, "fourth_percent": 0}, "nominal_atomic_percent": {"Hf": 7.75, "O": 68.99, "Si": 9.3, "Ta": 13.95}, "method": "One cell of this glass, which learned potentials quenched from the melt and DFT then relaxed. One cell's values scatter about the glass's. Springs kept the hot anions from pairing. So fast a quench leaves more disorder than a real glass has, and the composition may really crystallise or unmix. VASP then calculated the cells in r²SCAN+rVV10 at one k-point, without spin. A cell counts as relaxed if no force is over 0.15 eV/Å. A learned potential proposes how the ions follow a strain or a field, and directions in which it slides are pinned. That can leave one cell's modulus a fifth too high. The moduli are Voigt's averages, an upper bound. Neighbours are counted within 1.32 times the cation's usual distance to its three nearest anions, and their means are over the cations. The mean bond length averages each kind of bond's median. The formation energy is from the elements' crystals and molecules, whose runs had their own cutoff and k-meshes, with no correction. The electrons' responses are plain r²SCAN's. The spectrum is of independent electrons on a finer mesh, with the empty bands raised by HSE06's shift. Tauc's line is fitted where α is 30,000 to 200,000 per cm, and no gap is given where it ends well below the cells' lowest transitions. The index is at 633 nm, from ε∞ in a finite field, with that spectrum's dispersion.", "check_against_measurements": {"summary": "Against measurements on dense films and bulk glasses of oxides and oxynitrides, this method's mean error, and its root-mean-square error in a change, were: density 1% low and 5% (45 cases); Young's modulus 18% low and 21% (29 cases); index 1% high and 3% (34 cases); dielectric constant κ 3% low and 37% (76 cases); Tauc gap 13% low and 23% (31 cases, and 1 with no value). Over amorphous materials of all sorts, they were 1% high and 2% for 50 bond lengths, and 1% high and 13% for 53 coordination numbers. No formation energy or thermal conductivity was compared.", "properties": {"density": {"bar": "met", "least_change_taken_as_resolved": "12%"}, "Young's modulus": {"bar": "missed, with an error in a change of 21% (23% among films), against a bar of 11% and 64% for predicting no change", "least_change_taken_as_resolved": "26%"}, "refractive index": {"bar": "missed, with an error in a change of 4.1% among films, against a bar of 3.5% and 19% for predicting no change", "least_change_taken_as_resolved": "7%"}, "dielectric constant κ": {"bar": "missed, with an error in a change of 37% (45% among films), against a bar of 15% and 90% for predicting no change", "least_change_taken_as_resolved": "57%"}, "Tauc gap": {"bar": "missed, with an error in a change of 23%, against a bar of 9% and 39% for predicting no change", "least_change_taken_as_resolved": "26%"}, "mean bond length": {"bar": "missed, with an error in a change of 2.7% among films, against a bar of 2% and 22% for predicting no change", "least_change_taken_as_resolved": "4%"}, "mean coordination number": {"bar": "missed, with an error in a change of 13% (15% among films), against a bar of 10% and 69% for predicting no change", "least_change_taken_as_resolved": "17%"}}}, "atoms_in_the_cell": {"Hf": 8, "O": 69, "Si": 9, "Ta": 14}, "density_g_per_cm3": 6.605, "youngs_modulus_gpa": 101.537, "mean_coordination": 5.194, "mean_bond_length_angstrom": 1.918, "formation_energy_ev_per_atom": -3.164, "bulk_modulus_gpa": 71.198, "shear_modulus_gpa": 40.219, "failures": [], "structure_from_the_learned_potential": {"cubic_cell_side_angstrom": 11.061, "positions_angstrom": {"Hf": [[9.782, 9.277, 3.749], [9.225, 1.406, 7.942], [0.034, 3.512, 10.889], [8.199, 9.041, 9.331], [4.751, 5.764, 7.18], [5.963, 3.03, 3.383], [0.424, 4.18, 3.503], [1.327, 2.364, 8.267]], "O": [[5.477, 0.715, 8.809], [6.772, 1.314, 4.393], [3.438, 9.816, 10.207], [6.0, 7.373, 2.141], [3.525, 9.847, 7.296], [7.519, 2.3, 8.4], [10.645, 8.644, 2.099], [2.995, 6.276, 8.183], [1.892, 3.003, 10.091], [5.759, 5.486, 8.852], [9.041, 8.826, 7.465], [10.124, 8.931, 10.174], [2.582, 1.651, 6.728], [4.122, 4.03, 6.704], [4.61, 10.46, 3.713], [8.779, 4.764, 7.401], [5.624, 3.088, 9.987], [7.977, 4.423, 10.041], [9.492, 2.638, 0.561], [9.63, 10.945, 1.007], [3.685, 9.301, 1.645], [0.362, 5.062, 9.117], [0.223, 0.793, 7.47], [4.381, 2.826, 2.075], [8.287, 6.495, 1.494], [7.199, 1.185, 10.862], [6.072, 10.585, 6.02], [1.178, 11.057, 0.059], [10.004, 5.18, 10.987], [0.702, 9.14, 7.36], [10.235, 4.502, 5.037], [6.278, 8.964, 8.447], [1.282, 2.19, 4.254], [3.422, 6.332, 2.574], [9.034, 1.68, 3.184], [1.336, 3.389, 1.547], [6.963, 0.104, 2.262], [8.583, 10.949, 8.9], [10.843, 10.951, 3.76], [1.574, 6.649, 5.918], [8.048, 6.374, 4.305], [8.471, 6.974, 9.273], [2.229, 0.048, 2.849], [3.502, 1.253, 0.112], [2.342, 4.528, 4.402], [7.43, 3.68, 4.745], [9.806, 4.418, 2.391], [1.77, 10.795, 5.293], [8.4, 10.59, 4.647], [10.5, 2.634, 9.066], [5.643, 5.079, 3.193], [4.393, 2.426, 4.574], [0.821, 6.135, 3.28], [2.579, 8.587, 3.883], [6.144, 8.467, 4.571], [3.685, 4.713, 0.3], [1.484, 3.967, 6.977], [7.323, 3.154, 1.814], [10.384, 8.234, 5.292], [1.576, 8.407, 0.297], [10.646, 6.786, 7.604], [2.308, 0.591, 8.878], [7.946, 8.881, 2.827], [4.244, 6.541, 5.215], [9.053, 1.714, 5.972], [4.106, 7.366, 0.02], [7.442, 8.687, 0.173], [6.514, 5.877, 6.118], [6.259, 5.198, 0.444]], "Si": [[2.624, 0.151, 10.405], [3.158, 8.664, 0.263], [3.252, 9.857, 3.08], [6.33, 4.549, 9.995], [8.42, 1.212, 4.601], [6.502, 1.773, 9.528], [1.197, 0.568, 4.002], [10.403, 8.29, 6.908], [7.473, 7.925, 1.567]], "Ta": [[5.331, 10.301, 7.642], [9.423, 5.51, 9.016], [6.081, 6.624, 4.356], [8.33, 1.175, 1.37], [4.693, 6.087, 1.266], [8.466, 4.643, 1.139], [2.998, 3.065, 5.501], [6.486, 10.309, 3.965], [11.041, 9.569, 0.518], [3.101, 3.007, 0.789], [2.363, 6.7, 4.163], [1.346, 5.769, 7.568], [8.473, 4.948, 5.488], [1.773, 10.661, 7.124]]}}, "structure_relaxed_by_dft": {"cubic_cell_side_angstrom": 11.016, "positions_angstrom": {"Hf": [[9.743, 9.227, 3.708], [9.172, 1.437, 7.926], [0.054, 3.536, 10.872], [8.127, 8.981, 9.267], [4.771, 5.776, 7.167], [5.96, 2.999, 3.37], [0.418, 4.171, 3.499], [1.304, 2.358, 8.232]], "O": [[5.417, 0.665, 8.801], [6.762, 1.328, 4.419], [3.448, 9.75, 10.125], [5.961, 7.352, 2.154], [3.48, 9.769, 7.223], [7.434, 2.29, 8.351], [10.609, 8.56, 2.07], [3.038, 6.306, 8.166], [1.882, 2.963, 10.056], [5.767, 5.444, 8.827], [8.93, 8.722, 7.398], [10.065, 8.856, 10.08], [2.536, 1.636, 6.685], [4.147, 4.032, 6.676], [4.588, 10.438, 3.703], [8.739, 4.693, 7.394], [5.57, 3.053, 9.984], [7.963, 4.351, 10.021], [9.486, 2.611, 0.557], [9.59, 10.857, 0.986], [3.653, 9.274, 1.613], [0.411, 5.09, 9.159], [0.187, 0.792, 7.483], [4.383, 2.848, 2.055], [8.253, 6.492, 1.494], [7.181, 1.159, 10.806], [6.052, 10.554, 6.013], [1.194, 10.961, 0.059], [9.952, 5.183, 10.961], [0.649, 9.09, 7.364], [10.22, 4.503, 5.051], [6.206, 8.84, 8.379], [1.254, 2.203, 4.237], [3.404, 6.3, 2.579], [9.015, 1.686, 3.168], [1.354, 3.398, 1.555], [6.918, 0.15, 2.271], [8.523, 10.885, 8.813], [10.784, 10.91, 3.665], [1.571, 6.652, 5.925], [8.034, 6.375, 4.283], [8.41, 6.916, 9.249], [2.229, 0.09, 2.833], [3.515, 1.224, 0.111], [2.342, 4.54, 4.409], [7.413, 3.692, 4.704], [9.772, 4.397, 2.385], [1.682, 10.748, 5.27], [8.391, 10.549, 4.647], [10.434, 2.701, 9.029], [5.633, 5.059, 3.158], [4.361, 2.409, 4.528], [0.813, 6.13, 3.272], [2.569, 8.58, 3.866], [6.131, 8.452, 4.563], [3.67, 4.701, 0.248], [1.506, 3.988, 6.984], [7.299, 3.122, 1.794], [10.349, 8.19, 5.254], [1.583, 8.311, 0.235], [10.582, 6.729, 7.581], [2.298, 0.592, 8.829], [7.905, 8.872, 2.803], [4.247, 6.535, 5.207], [9.05, 1.741, 5.953], [4.14, 7.32, 0.015], [7.377, 8.66, 0.155], [6.523, 5.87, 6.105], [6.263, 5.159, 0.465]], "Si": [[2.634, 0.131, 10.349], [3.166, 8.598, 0.233], [3.24, 9.842, 3.05], [6.317, 4.5, 9.969], [8.414, 1.213, 4.592], [6.441, 1.738, 9.493], [1.166, 0.584, 3.968], [10.328, 8.232, 6.872], [7.419, 7.908, 1.556]], "Ta": [[5.279, 10.218, 7.615], [9.407, 5.476, 8.983], [6.07, 6.612, 4.326], [8.32, 1.173, 1.354], [4.673, 6.025, 1.279], [8.413, 4.638, 1.132], [2.995, 3.073, 5.495], [6.463, 10.288, 3.963], [10.997, 9.472, 0.479], [3.103, 2.987, 0.763], [2.348, 6.694, 4.173], [1.372, 5.786, 7.594], [8.447, 4.949, 5.488], [1.737, 10.603, 7.099]]}}, "run_times": ["melt and quench on the learned potential PET-MAD-S 1.6 (with VASP's single points, to correct its pressure), 6 runs (100 to 103 atoms): 5,481 to 6,500 s each on 4 vCPUs (AMD EPYC).", "r²SCAN+rVV10 relaxation in VASP, 6 runs (100 to 103 atoms): 415 to 795 s each on 16 vCPUs (AMD EPYC, Intel Xeon).", "r²SCAN response to a field in VASP, 4 runs (100 atoms): 2,404 to 4,610 s each on 16 vCPUs (AMD EPYC).", "r²SCAN+rVV10 force constants in VASP, 4 runs (100 atoms): 477 to 1,068 s each on 16 vCPUs (AMD EPYC, Intel Xeon).", "r²SCAN+rVV10 elastic constants in VASP, 6 runs (100 to 103 atoms): 898 to 2,275 s each on 16 vCPUs (AMD EPYC, Intel Xeon).", "HSE06 levels in VASP, 4 runs (100 atoms): 171 to 336 s each on 16 vCPUs (AMD EPYC, Intel Xeon).", "r²SCAN optical spectrum in VASP, 4 runs (100 atoms): 476 to 1,187 s each on 16 vCPUs (AMD EPYC, Intel Xeon).", "r²SCAN response to a field in VASP (again, by damped steps, as the Born charges had missed their sum rule) (100 atoms): 1,612 s on 16 vCPUs (Intel Xeon)."]}